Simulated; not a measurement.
{"formula": "Mn3Pd3Pt2", "space_group": "Cmmm", "property": "orbital make-up of the electronic states", "method": {"name": "r²SCAN, with Löwdin's projections of the states", "program": "our DFT code", "known_error": "In our tests on 61 crystals, our DFT code and VASP agreed within 0.05 eV on a centre and 1 point on a share nine times in ten, but another choice of orbitals often changes a share by 10 to 60% of itself, and typically moves a centre by 0.1 eV, or by 0.3 for an early metal's d and 0.7 for a metal's p."}, "notes": ["Our DFT code projects the states on free atoms' orbitals, made orthogonal by Löwdin's method, and our own script averages over energy, so counts and shares are approximate.", "A shell's centre is the mean energy of the middle 80% of its filled states, over all its element's atoms, and its marks are the means around their 10% and 90% points. Its count includes its share of the bonds, so a formally empty shell has one too.", "Energies are from the Fermi level, and states are counted down to −12 eV. A shell may have gaps between its marks, so its centre is a mean and needn't be a level. Weight in a distant band can pull a mark far out, and the centre too.", "Densities of states are of both spins, and are converged to about 5%, except beside narrow peaks and in dips. Those at the Fermi level are averaged over about 0.1 eV, so beside a steep edge they take in its tail.", "The rest of the states lies in shells that aren't named, such as most elements' outer s, or in no orbital, as between the atoms. Most metals' empty p shells aren't projected on, so their neighbours' counts and shares take in part of that weight.", "These states are calculated without spin–orbit coupling, which would split Pt 5d.", "The remaining notes are on the crystal's structure and ground state.", "r²SCAN can give a metal moments that are too large, or that the real one lacks, and can choose the wrong order.", "r²SCAN's large moments on Mn made several metals' volumes over 5% too large in our tests."], "values": {"filled_shells": {"Mn 3d": {"electrons_per_atom": 5.4, "centre_eV": -3.06, "lower_mark_eV": -4.9, "upper_mark_eV": -1.1}, "Pd 4d": {"electrons_per_atom": 9.4, "centre_eV": -2.88, "lower_mark_eV": -5.0, "upper_mark_eV": -0.9}, "Pt 5d": {"electrons_per_atom": 9.1, "centre_eV": -3.11, "lower_mark_eV": -5.1, "upper_mark_eV": -0.9}}, "states_at_the_fermi_level_per_eV_per_atom": 0.43, "mean_states_per_eV_per_atom_in_ranges_from_the_fermi_level": {"−1.5 to 0 eV": 1.07, "−0.3 to 0 eV": 0.62, "0 to 0.3 eV": 0.32, "0 to 1.5 eV": 0.24}, "shares_at_the_fermi_level_percent": {"Pd 4d": 33, "Pt 5d": 24, "Mn 3d": 16, "the rest": 27}, "states_at_the_fermi_level_per_eV_per_atom_of_its_element": {"Mn 3d": 0.19, "Pd 4d": 0.37, "Pt 5d": 0.41}}, "structure": {"cell": {"a": 7.539, "b": 7.908, "c": 3.972}, "sites": [["Mn", "2a", 0, 0, 0], ["Mn", "4j", 0, 0.2642, 0.5], ["Pd", "2b", 0.5, 0, 0], ["Pd", "4e", 0.25, 0.25, 0], ["Pt", "4h", 0.2346, 0, 0.5]], "relaxed_in": "r²SCAN", "starting_structure": "a calculated one from the Open Quantum Materials Database"}, "ground_state": {"method": "r²SCAN", "program": "our DFT code", "energy_above_hull_meV_per_atom": 6, "magnetic_order": "ferrimagnetic"}, "notes_on_the_results": {"notes": ["Within 1.5 eV of the Fermi level the density of states, per eV and atom and averaged over about 0.1 eV, is highest (1.46) at the lower end of that range. Within 1.5 eV of the Fermi level it is lowest (0.15) at +1.00 eV."]}, "run_times": {"this_property": ["Our DFT code, r²SCAN single point with density of states (8 atoms, 441 k-points, 2,448-point k-mesh for the density of states, spin-polarised): 58 s on 16 vCPUs (AMD EPYC)."]}}